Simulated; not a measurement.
{"formula": "Ba3Sr2CaS6", "space_group": "C2/m", "property": "band gap under pressure", "method": {"name": "r²SCAN+rVV10, from cells of slightly less and more volume with the shape and atoms relaxed, at 0 K", "program": "dft", "known_error": "In our tests of r²SCAN on nine mostly stiff crystals without moments, the gap's dE/d ln V was on average 1.0 eV from the measured one and its dE/dP 7 meV per GPa, though a soft crystal's error per GPa can be many times that."}, "notes": ["The remaining notes are on the crystal's structure and ground state.", "The gap in r²SCAN+rVV10 is typically 20 to 30% too narrow, by our tests."], "structure": {"cell": {"a": 7.521, "b": 13.022, "c": 7.551, "beta": 109.41}, "sites": [["Ba", "2a", 0, 0, 0], ["Ba", "4g", 0, 0.3325, 0], ["Sr", "4h", 0, 0.1666, 0.5], ["Ca", "2d", 0, 0.5, 0.5], ["S", "4i", 0.2517, 0, 0.7317], ["S", "8j", 0.2397, 0.3373, 0.731]], "relaxed_in": "r²SCAN+rVV10", "starting_structure": "a calculated one from the Alexandria database"}, "values": {"gap_slope_with_pressure_meV_per_GPa": -38.0, "gap_slope_with_log_volume_eV": 1.94, "least_direct_gap_slope_with_log_volume_eV": 2.12, "hydrostatic_bulk_modulus_GPa": 51.0}, "ground_state": {"method": "r²SCAN+rVV10", "program": "dft", "energy_above_hull_meV_per_atom": 30, "band_gap_eV": 2.53, "magnetic_order": "none"}, "notes_on_the_results": {"notes": ["With 2% less and more volume (steps of 0.02 in ln V), and the shape and atoms relaxed, the pressure changes by +1.06 and −0.98 GPa, which is a bulk modulus of 51.0 GPa. Each 1% of volume changes a by 0.35%, b by 0.35% and c by 0.31%, and the angles too.", "The r²SCAN+rVV10 gap changes by −40 meV when squeezed and by +38 meV when stretched, so dE/d ln V is 1.94 eV and dE/dP is −38.0 meV per GPa.", "The least direct gap changes by −44 meV when squeezed and by +41 meV when stretched, so its dE/d ln V is 2.12 eV and its dE/dP is −41.6 meV per GPa."]}, "run_times": {"this_property": ["r²SCAN+rVV10 relaxation in a fixed cell, 7 runs (12 atoms, 5×5×5 k-mesh): from 10 s to 23 s (both of those: 3 steps) on 16 vCPUs (AMD EPYC), summing to 1.7 min.", "r²SCAN+rVV10 single point with band energies, 3 runs (12 atoms, 3×3×3 k-mesh): from 8 s to 9 s (both of those: bands at 57 k-points) on 16 vCPUs (AMD EPYC), summing to 25 s.", "Together these used 34 vCPU-minutes."]}}